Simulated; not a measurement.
{"formula": "ZnSnO3", "space_group": "R3c", "property": "Bader charges", "method": {"name": "r²SCAN, with Bader's analysis of the density", "program": "our DFT code", "known_error": "In our tests on over 100 crystals, our DFT code's and VASP's mean charges of an element differed by 0.01 e in the median, and by about 0.3 e at most, in perchlorates, where our DFT code's match a calculation with all the electrons."}, "notes": ["A Bader charge is not an oxidation state: in a salt it's usually smaller, and in an alloy it also counts how the atoms share the space.", "Our own script averages the atoms' charges, and gives any maximum of the density on a bond between two like atoms of a non-metal or metalloid to those atoms.", "The values leave out spin–orbit coupling.", "The remaining notes are on the crystal's structure and ground state.", "The gap of an oxide of Zn, Cd, In or tetravalent Sn in r²SCAN is often half the real one."], "caution": "The crystal's structure or ground state is in some doubt; see the notes after the results.", "values": {"mean_charges_e": {"Zn": 1.35, "Sn": 2.59, "O": -1.31}, "mean_basin_volumes_Å3": {"Zn": 9.3, "Sn": 9.9, "O": 12.3}}, "structure": {"cell": {"a": 5.27, "c": 14.021}, "sites": [["Zn", "6a", 0, 0, 0], ["Sn", "6a", 0, 0, 0.2179], ["O", "18b", 0.0358, 0.3569, 0.2876]], "relaxed_in": "r²SCAN", "starting_structure": "a calculated one from the Materials Project"}, "ground_state": {"method": "r²SCAN", "program": "our DFT code", "energy_above_hull_meV_per_atom": 32, "magnetic_order": "none"}, "notes_on_the_results": {"notes": ["The remaining notes are on the crystal's structure and ground state.", "Only estimates put some other structures of this formula higher, so one may still be lower. They rest partly on a stored DFT result in VASP's r²SCAN+rVV10, shifted by a fit to the scale of our DFT code's r²SCAN, and partly on a structure that a learned potential relaxed, and DFT didn't."]}, "run_times": {"this_property": ["Our DFT code, r²SCAN single point with Bader charges (10 atoms, 7×7×7 k-mesh): 8 s on 4 vCPUs (AMD EPYC)."]}}